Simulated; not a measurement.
{"formula": "Ni3Zn2P", "space_group": "R-3m", "property": "plasma frequency and Fermi velocity", "method": {"name": "r²SCAN", "program": "The DFT code and BoltzTraP2 26.3.1", "known_error": "In our tests on 28 metals, its plasma frequencies missed the measured ones by 13% in the median and were mostly too high, most of all in the magnets Fe and FeSn, at 1.7 and 2.6 times the measured."}, "notes": ["BoltzTraP2 interpolated the bands from 891 irreducible k-points. The sums over the Fermi surface are at 300 K, without spin–orbit coupling. The plasma frequency is Drude's, unscreened. All electrons are taken to have one mean free path λ, which isn't calculated. Correlations that make electrons heavier are left out."], "values": {"plasma_frequency_eV": 4.57, "rms_fermi_velocity_1e5_m_per_s": 4.06, "resistivity_times_mean_free_path_1e-16_ohm_m2": 10.9, "lowest_plasma_frequency_eV": 3.49, "highest_plasma_frequency_eV": 6.19, "resistivity_times_mean_free_path_along_best_axis_1e-16_ohm_m2": 6.79, "resistivity_times_mean_free_path_along_worst_axis_1e-16_ohm_m2": 15.7}, "structure": {"cell": {"a": 4.91, "c": 10.178}, "sites": [["Ni", "9d", 0.5, 0, 0.5], ["Zn", "6c", 0, 0, 0.3773], ["P", "3a", 0, 0, 0]], "relaxed_in": "r²SCAN", "starting_structure": "a calculated one from the Alexandria database"}, "ground_state": {"method": "r²SCAN", "program": "dft", "energy_above_hull_meV_per_atom": 45, "magnetic_order": "none"}, "notes_on_the_results": {"notes": ["The plasma frequency is 3.49 eV in the ab plane and 6.19 along c, with a root mean square of 4.57. On their own k-mesh, these sums have 0.57 states per eV and atom at the Fermi level.", "The resistivity times λ is 15.7 × 10⁻¹⁶ Ω m² in the ab plane and 6.79 along c, with a harmonic mean of 10.9."]}, "run_times": {"this_property": ["r²SCAN single point with band energies, 4 runs (6 atoms, 676 k-points): from 11 s (bands at 146 k-points) to 21 s (bands at 320 k-points) on 4 vCPUs (AMD EPYC), summing to 67 s.", "r²SCAN single point with band energies (6 atoms, 676 k-points, bands at 891 k-points): 10 s on 16 vCPUs (AMD EPYC).", "BoltzTraP2, band interpolation and Boltzmann transport, 3 runs (6 atoms, 4 bands): from 8 s (344 irreducible k-points) to 10 s (891 irreducible k-points) on 4 vCPUs (AMD EPYC), summing to 27 s.", "Together these used 8.9 vCPU-minutes."]}}